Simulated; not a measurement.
{"formula": "RbFeBr3", "space_group": "C2/c", "property": "orbital make-up of the electronic states", "method": {"name": "r²SCAN+U+rVV10 (U = 2.5 eV on Fe), with Löwdin's projections of the states", "program": "our DFT code", "known_error": "In our tests on eleven compounds of Cr to Ni, VASP's U, which acts on other orbitals than our DFT code's, gave the d states 1 to 9 points more of the valence edge, in one made the lowest empty state another band's, and moved the d states' centre up by up to 0.4 eV and the anion's p down by up to 0.6 in the five where those were compared, while another choice of orbitals often changes a share by 10 to 60% of itself."}, "notes": ["Our DFT code projects the states on free atoms' orbitals, made orthogonal by Löwdin's method, and our own script averages over energy, so counts and shares are approximate.", "A shell's centre is the mean energy of the middle 80% of its filled states, over all its element's atoms, and its marks are the means around their 10% and 90% points. Its count includes its share of the bonds, so a formally empty shell has one too.", "Energies are from the valence-band top, and states are counted down to −12 eV, or −17 for Rb 4p and Br 4p. A shell may have gaps between its marks, so its centre is a mean and needn't be a level. Weight in a distant band can pull a mark far out, and the centre too.", "The U lowers the filled states of the shell that it acts on and raises the empty ones, so these figures depend on its size.", "The shares of the highest filled and the lowest empty state are means over any states that are degenerate with them. Those within 0.3 eV can differ, since a flatter band nearby can outweigh that state.", "The rest of the states lies in shells that aren't named, such as most elements' outer s, or in no orbital, as between the atoms. Most metals' empty p shells aren't projected on, so their neighbours' counts and shares take in part of that weight.", "These states are calculated without spin–orbit coupling, which would split Br 4p and Rb 4p.", "The remaining notes are on the crystal's structure and ground state.", "In our tests on five chlorides and bromides, the gap in r²SCAN with a U was up to 1.5 eV too narrow.", "r²SCAN+U+rVV10 can choose the wrong magnetic order, or give one to a crystal that really has none.", "With a U, an order of the d orbitals can distort a crystal far more than it really does."], "caution": "The crystal's structure or ground state is in some doubt; see the notes after the results.", "structure": {"cell": {"a": 7.338, "b": 12.854, "c": 6.316, "beta": 94.09}, "sites": [["Rb", "4e", 0, 0.3283, 0.25], ["Fe", "4a", 0, 0, 0], ["Br", "4e", 0, 0.8337, 0.25], ["Br", "8f", 0.2495, 0.0807, 0.2829]], "relaxed_in": "r²SCAN+U+rVV10 (U = 2.5 eV on Fe)", "starting_structure": "a calculated one, made by putting other elements into a structure from the Materials Project or the Crystallography Open Database and relaxing it with the learned potential PET-OMat"}, "values": {"filled_shells": {"Rb 4p": {"electrons_per_atom": 6.0, "centre_eV": -9.75, "lower_mark_eV": -9.8, "upper_mark_eV": -9.7}, "Fe 3d": {"electrons_per_atom": 6.2, "centre_eV": -3.47, "lower_mark_eV": -4.9, "upper_mark_eV": -0.2}, "Br 4p": {"electrons_per_atom": 5.6, "centre_eV": -1.82, "lower_mark_eV": -3.7, "upper_mark_eV": -0.5}}, "shares_within_0.3_eV_of_the_valence_band_top_percent": {"Fe 3d": 52, "Br 4p": 47, "the rest": 1}, "shares_within_0.3_eV_of_the_conduction_band_bottom_percent": {"Fe 3d": 91, "Br 4p": 6, "the rest": 3}, "shares_of_the_highest_filled_state_percent": {"Fe 3d": 74, "Br 4p": 25, "the rest": 1}, "shares_of_the_lowest_empty_state_percent": {"Fe 3d": 88, "Br 4p": 7, "the rest": 5}}, "ground_state": {"method": "r²SCAN+U+rVV10", "program": "our DFT code", "energy_above_hull_meV_per_atom": 0, "magnetic_order": "antiferromagnetic"}, "notes_on_the_results": {"notes": ["The highest energy at which Rb 4p holds most of the states is −9.70 eV, and the next band begins 4.70 eV above that.", "The remaining notes are on the crystal's structure and ground state.", "The crystal's relaxation began in space group P6_3/mmc with 10 atoms in the primitive cell, and didn't keep that symmetry.", "The electrons with a U may settle in several states, and this is the lowest that a search found in this cell."]}, "run_times": {"this_property": ["Our DFT code, r²SCAN+U+rVV10 single point with density of states (20 atoms, 48 k-points, 360-point k-mesh for the density of states, spin-polarised): 72 s on 16 vCPUs (Intel Xeon)."]}}